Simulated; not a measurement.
{"formula": "Ni2CrO2(BO3)", "space_group": "Pbam", "property": "dielectric response", "method": {"name": "r²SCAN+U (U = 2.4 eV on Ni and 1 eV on Cr) finite displacements for the vibrations and the Born charges, by forces and Berry phases, and HSE06 perturbation theory for the electronic permittivity, at 0 K, in its magnetic order", "program": "dft", "known_error": "In our tests of this method on magnetic insulators in which HSE06 gave a value, most of them with a U, the electronic permittivity was typically 5% from the measured one (12 crystals, whose mean errors reached 10%), and the static one typically 7% (15, many measured at room temperature, whose mean errors reached 21%)."}, "notes": ["Perturbation theory here doesn't take r²SCAN with spin, so the electronic permittivity is HSE06's, on the same structure.", "The indices and the reflectance, at normal incidence, hold well below the gap and above the vibrations, and the polarisability is by Clausius and Mossotti's relation. A single permittivity is a mean over directions, and the single index and the reflectance follow from the mean electronic permittivity. The principal indices are listed lowest first, and the birefringence is their spread.", "Tensors have x along a and y in the plane of a and b, and a Born tensor is that of the atom at its site's listed position, with a row for each direction of the field. An element's sites are numbered in the structure's order.", "The listed frequencies are harmonic, at Γ and transverse, with each degenerate set given once. Stability away from Γ wasn't calculated.", "The remaining notes are on the crystal's structure and ground state.", "In our tests on oxides, the gap in r²SCAN with a U missed measured ones by 0.5 eV on average, and was about as often too wide as too narrow.", "r²SCAN+U can choose the wrong magnetic order, or give one to a crystal that really has none."], "structure": {"cell": {"a": 9.227, "b": 12.109, "c": 2.991}, "sites": [["Ni", "2a", 0, 0, 0], ["Ni", "2d", 0, 0.5, 0.5], ["Ni", "4g", -0.0004, 0.2811, 0], ["Cr", "4h", 0.2408, 0.1138, 0.5], ["B", "4h", 0.2294, 0.8608, 0.5], ["O", "4g", 0.1099, 0.1431, 0], ["O", "4g", 0.1192, 0.577, 0], ["O", "4h", 0.1222, 0.3593, 0.5], ["O", "4h", 0.1525, 0.9591, 0.5], ["O", "4h", 0.1548, 0.762, 0.5]], "relaxed_in": "r²SCAN+U (U = 2.4 eV on Ni and 1 eV on Cr)", "starting_structure": "a calculated one from the Materials Project"}, "values": {"static_permittivity": 8.35, "electronic_permittivity": 4.18, "ionic_permittivity": 4.18, "refractive_index": 2.04, "principal_refractive_indices": [2.014, 2.045, 2.073], "birefringence": 0.058, "reflectance_below_the_gap": 0.118, "electronic_polarisability_Å3_per_formula_unit": 10.3, "static_permittivity_tensor": [[8.62, 0, 0], [0, 7.49, 0], [0, 0, 8.96]], "electronic_permittivity_tensor": [[4.3, 0, 0], [0, 4.06, 0], [0, 0, 4.18]], "born_charges_e": [{"site": "Ni1", "mean": 2.08, "tensor": [[2.45, 0.4, 0], [0.19, 1.83, 0], [0, 0, 1.97]]}, {"site": "Ni2", "mean": 2.15, "tensor": [[2.06, 0.04, 0], [0.11, 2.22, 0], [0, 0, 2.18]]}, {"site": "Ni3", "mean": 2.09, "tensor": [[2.28, -0.22, 0], [-0.12, 2.04, 0], [0, 0, 1.94]]}, {"site": "Cr", "mean": 3.2, "tensor": [[2.94, 0.21, 0], [0.27, 2.63, 0], [0, 0, 4.03]]}, {"site": "B", "mean": 2.35, "tensor": [[2.99, 0.05, 0], [-0.13, 3.34, 0], [0, 0, 0.72]]}, {"site": "O1", "mean": -1.92, "tensor": [[-1.9, 0.14, 0], [0.18, -1.62, 0], [0, 0, -2.25]]}, {"site": "O2", "mean": -2.15, "tensor": [[-2.2, -0.22, 0], [-0.27, -1.5, 0], [0, 0, -2.76]]}, {"site": "O3", "mean": -1.86, "tensor": [[-2.7, 0.02, 0], [-0.08, -1.62, 0], [0, 0, -1.26]]}, {"site": "O4", "mean": -1.92, "tensor": [[-1.82, 0.35, 0], [0.48, -2.68, 0], [0, 0, -1.24]]}, {"site": "O5", "mean": -1.9, "tensor": [[-1.85, -0.44, 0], [-0.33, -2.61, 0], [0, 0, -1.25]]}], "infrared_active_frequencies_cm-1": [126, 138, 151, 170, 182, 182, 186, 206, 209, 215, 240, 252, 272, 289, 300, 301, 309, 323, 328, 331, 340, 360, 376, 382, 414, 428, 459, 470, 482, 508, 510, 512, 554, 555, 630, 635, 654, 670, 674, 679, 690, 955, 962, 1226, 1262, 1298, 1320], "permittivity_that_each_adds": [0.0, 0.01, 0.01, 0.0, 0.0, 0.0, 0.01, 0.0, 0.02, 0.0, 0.0, 0.0, 0.04, 0.1, 0.0, 0.46, 0.0, 0.03, 0.0, 0.0, 0.56, 0.16, 0.13, 0.0, 0.01, 0.32, 0.14, 0.01, 0.46, 0.42, 0.14, 0.44, 0.11, 0.01, 0.02, 0.01, 0.04, 0.01, 0.0, 0.0, 0.09, 0.0, 0.0, 0.21, 0.13, 0.04, 0.01], "other_optical_frequencies_cm-1": [75, 98, 122, 129, 135, 159, 178, 181, 181, 187, 193, 205, 210, 258, 263, 264, 267, 289, 294, 308, 309, 311, 313, 325, 326, 327, 341, 362, 369, 409, 418, 431, 447, 458, 459, 479, 501, 503, 510, 527, 544, 575, 600, 619, 644, 646, 653, 675, 682, 689, 689, 689, 957, 957, 1247, 1302, 1313, 1349], "highest_polar_longitudinal_frequency_cm-1": 1357}, "ground_state": {"method": "r²SCAN+U", "program": "dft", "energy_above_hull_meV_per_atom": 0, "magnetic_order": "antiferromagnetic"}, "notes_on_the_results": {"notes": ["Of the 4.18 that the ions add to the mean permittivity, 0.56 comes from the vibration at 340 cm⁻¹ (kinetic energy 63% O, 25% Ni and 10% B), 0.46 from that at 482 cm⁻¹ (91% O) and 0.46 from that at 301 cm⁻¹ (65% O, 19% Ni and 14% B). The lowest vibration that adds 0.1 or more is at 289 cm⁻¹ (84% O), and adds 0.10. The polar vibrations' mean frequency, weighted by what each adds and taken over inverse squares, is 417 cm⁻¹. That leaves out those under 272 cm⁻¹, which together add only 0.06.", "The lowest optical vibration's kinetic energy is 48% Ni, 28% O and 23% Cr, and the highest one's 71% B and 29% O.", "The structure's symmetry forbids piezoelectricity.", "For comparison, the crystal was relaxed again and calculated wholly in PBEsol, with a U of 2.8 eV on Cr and 6.2 eV on Ni. Its volume there is 0.1% smaller. Its gap on the k-mesh is then 2.83 eV. That gives a mean electronic permittivity of 4.76 and a static one of 8.92, with the lowest vibration at 74 cm⁻¹. That relaxation, and any run in PBEsol with phonons or Berry phases, count in this record's times, but not in its values."]}, "run_times": {"this_property": ["r²SCAN+U finite-difference Γ-point phonons with their ground state (36 atoms, 28 k-points, spin-polarised): 22 min on 16 vCPUs (Intel Xeon).", "r²SCAN+U single point with Berry-phase polarisation, 37 runs (36 atoms, 48 k-points, spin-polarised): 19 to 99 s each on 16 vCPUs, summing to 26 min.", "HSE06 single point (36 atoms, 8 k-points, spin-polarised): 30 s on 16 vCPUs (AMD EPYC).", "HSE06 DFPT permittivity and Born charges with their ground state (36 atoms, 8 k-points, further k-points of its own for the field's response, spin-polarised): 14 min on 16 vCPUs (AMD EPYC).", "PBEsol+U single point (36 atoms, 28 k-points, spin-polarised): 42 s on 4 vCPUs (Intel Xeon).", "PBEsol+U single point (36 atoms, 108 k-points, spin-polarised): 33 s on 16 vCPUs (Intel Xeon).", "PBEsol+U relaxation (36 atoms, 28 k-points, spin-polarised, 4 steps): 16 s on 16 vCPUs (AMD EPYC).", "PBEsol+U single point with band energies, 3 runs (36 atoms, 108 k-points, spin-polarised): from 23 s (bands at 34 k-points) to 45 s (bands at 87 k-points) on 16 vCPUs (AMD EPYC), summing to 96 s.", "PBEsol+U DFPT Γ-point phonons, permittivity and Born charges with their ground state (36 atoms, 60 k-points, further k-points of its own for the field's response, spin-polarised): 12 min on 16 vCPUs (Intel Xeon).", "Together these used 21 vCPU-hours."]}}